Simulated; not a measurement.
{"formula": "CaNiP2O7", "space_group": "P-1", "property": "Raman spectrum", "method": {"name": "harmonic modes at Γ, from force constants by displacements in r²SCAN+U, and Raman tensors by perturbation theory in PBEsol, with Placzek's formula for a powder's areas at 532 nm and 300 K, off resonance", "program": "The DFT code, with our own scripts for the modes, their symmetries and their areas", "known_error": "In our tests on 11 magnets with a gap, ten of them with a U, half of 62 measured Raman lines were met within 1.2%, and nine in ten within 3.8%."}, "notes": ["Strongest means of largest area. Widths aren't calculated, and a narrow line may stand taller.", "At third order the DFT code takes a magnet only in a GGA without a U, whose gap is usually far too narrow, and the response may then be several times too large. So the lines' areas, the permittivity and any longitudinal frequency are unsettled, and nothing that rests on them counts as a value.", "Only a few kinds of bond are examined in naming a mode's motion, so it may also stretch others.", "Scattering by magnons is left out.", "The remaining notes are on the crystal's structure and ground state.", "In our tests on oxides of divalent Mn or Ni, the gap in r²SCAN with a U was mostly too narrow, by up to 1.8 eV.", "r²SCAN+U can choose the wrong magnetic order, or give one to a crystal that really has none."], "caution": "Some of these results are doubtful; see the notes after them.", "structure": {"cell": {"a": 6.498, "b": 6.474, "c": 6.453, "alpha": 80.73, "beta": 83.99, "gamma": 68.14}, "sites": [["Ca", "2i", 0.2562, 0.2799, 0.4102], ["Ni", "2i", 0.2179, 0.9071, 0.8596], ["P", "2i", 0.2396, 0.7896, 0.3663], ["P", "2i", 0.3409, 0.3603, 0.8889], ["O", "2i", 0.1259, 0.9612, 0.1814], ["O", "2i", 0.1092, 0.6504, 0.473], ["O", "2i", 0.1884, 0.596, 0.9135], ["O", "2i", 0.25, 0.2212, 0.783], ["O", "2i", 0.3156, 0.8988, 0.5229], ["O", "2i", 0.4522, 0.2296, 0.0914], ["O", "2i", 0.459, 0.6075, 0.2756]], "relaxed_in": "r²SCAN+U (U = 2.4 eV on Ni)", "starting_structure": "a calculated one from the Materials Project"}, "values": {"lines_allowed_by_symmetry": 33, "strongest_line_cm-1": null, "strongest_line_percent_of_area": null, "strongest_line_efficiency_1e-9_per_cm_per_sr": null, "total_efficiency_1e-9_per_cm_per_sr": null, "lines": [{"frequency_cm-1": 97, "symmetry": "Ag", "area_percent_of_strongest": null, "kinetic_energy_and_motion": "Ca 57%, O 26%"}, {"frequency_cm-1": 116, "symmetry": "Ag", "area_percent_of_strongest": null, "kinetic_energy_and_motion": "Ca 38%, O 31%, Ni 25%"}, {"frequency_cm-1": 130, "symmetry": "Ag", "area_percent_of_strongest": null, "kinetic_energy_and_motion": "O 56%, P 19%"}, {"frequency_cm-1": 157, "symmetry": "Ag", "area_percent_of_strongest": null, "kinetic_energy_and_motion": "Ni 44%, O 27%, P 15%"}, {"frequency_cm-1": 162, "symmetry": "Ag", "area_percent_of_strongest": null, "kinetic_energy_and_motion": "O 40%, Ni 34%, P 17%"}, {"frequency_cm-1": 170, "symmetry": "Ag", "area_percent_of_strongest": null, "kinetic_energy_and_motion": "O 60%, Ca 21%, P 18%"}, {"frequency_cm-1": 192, "symmetry": "Ag", "area_percent_of_strongest": null, "kinetic_energy_and_motion": "Ni 55%, O 29%"}, {"frequency_cm-1": 204, "symmetry": "Ag", "area_percent_of_strongest": null, "kinetic_energy_and_motion": "O 54%, Ni 34%"}, {"frequency_cm-1": 214, "symmetry": "Ag", "area_percent_of_strongest": null, "kinetic_energy_and_motion": "O 86%; bends P₂O₇ groups"}, {"frequency_cm-1": 220, "symmetry": "Ag", "area_percent_of_strongest": null, "kinetic_energy_and_motion": "O 55%, P 17%, Ni 16%"}, {"frequency_cm-1": 229, "symmetry": "Ag", "area_percent_of_strongest": null, "kinetic_energy_and_motion": "O 54%, Ca 27%"}, {"frequency_cm-1": 271, "symmetry": "Ag", "area_percent_of_strongest": null, "kinetic_energy_and_motion": "O 62%, Ni 26%"}, {"frequency_cm-1": 287, "symmetry": "Ag", "area_percent_of_strongest": null, "kinetic_energy_and_motion": "O 64%, Ni 22%; stretches Ni–O"}, {"frequency_cm-1": 301, "symmetry": "Ag", "area_percent_of_strongest": null, "kinetic_energy_and_motion": "O 53%, Ca 36%"}, {"frequency_cm-1": 313, "symmetry": "Ag", "area_percent_of_strongest": null, "kinetic_energy_and_motion": "O 54%, Ca 34%"}, {"frequency_cm-1": 363, "symmetry": "Ag", "area_percent_of_strongest": null, "kinetic_energy_and_motion": "O 81%; bends P₂O₇ groups"}, {"frequency_cm-1": 383, "symmetry": "Ag", "area_percent_of_strongest": null, "kinetic_energy_and_motion": "O 85%; bends P₂O₇ groups"}, {"frequency_cm-1": 400, "symmetry": "Ag", "area_percent_of_strongest": null, "kinetic_energy_and_motion": "O 87%; bends P₂O₇ groups"}, {"frequency_cm-1": 440, "symmetry": "Ag", "area_percent_of_strongest": null, "kinetic_energy_and_motion": "O 92%; bends P₂O₇ groups"}, {"frequency_cm-1": 489, "symmetry": "Ag", "area_percent_of_strongest": null, "kinetic_energy_and_motion": "O 92%; bends P₂O₇ groups"}, {"frequency_cm-1": 508, "symmetry": "Ag", "area_percent_of_strongest": null, "kinetic_energy_and_motion": "O 71%, P 26%; bends P₂O₇ groups"}, {"frequency_cm-1": 540, "symmetry": "Ag", "area_percent_of_strongest": null, "kinetic_energy_and_motion": "O 78%, P 21%; bends P₂O₇ groups"}, {"frequency_cm-1": 568, "symmetry": "Ag", "area_percent_of_strongest": null, "kinetic_energy_and_motion": "O 70%, P 30%; bends P₂O₇ groups"}, {"frequency_cm-1": 580, "symmetry": "Ag", "area_percent_of_strongest": null, "kinetic_energy_and_motion": "O 72%, P 26%; bends P₂O₇ groups"}, {"frequency_cm-1": 621, "symmetry": "Ag", "area_percent_of_strongest": null, "kinetic_energy_and_motion": "O 79%, P 20%; bends P₂O₇ groups"}, {"frequency_cm-1": 738, "symmetry": "Ag", "area_percent_of_strongest": null, "kinetic_energy_and_motion": "O 56%, P 44%; stretches P–O symmetrically"}, {"frequency_cm-1": 912, "symmetry": "Ag", "area_percent_of_strongest": null, "kinetic_energy_and_motion": "O 79%, P 21%; stretches P–O"}, {"frequency_cm-1": 986, "symmetry": "Ag", "area_percent_of_strongest": null, "kinetic_energy_and_motion": "O 96%; stretches P–O"}, {"frequency_cm-1": 1041, "symmetry": "Ag", "area_percent_of_strongest": null, "kinetic_energy_and_motion": "O 78%, P 22%; stretches P–O"}, {"frequency_cm-1": 1060, "symmetry": "Ag", "area_percent_of_strongest": null, "kinetic_energy_and_motion": "O 58%, P 41%; stretches P–O antisymmetrically"}, {"frequency_cm-1": 1086, "symmetry": "Ag", "area_percent_of_strongest": null, "kinetic_energy_and_motion": "O 60%, P 40%; stretches P–O antisymmetrically"}, {"frequency_cm-1": 1164, "symmetry": "Ag", "area_percent_of_strongest": null, "kinetic_energy_and_motion": "O 56%, P 44%; stretches P–O antisymmetrically"}, {"frequency_cm-1": 1182, "symmetry": "Ag", "area_percent_of_strongest": null, "kinetic_energy_and_motion": "O 59%, P 40%; stretches P–O antisymmetrically"}], "optical_modes_by_where_symmetry_allows_them": {"Raman": "33Ag", "infrared": "30Au"}, "mean_electronic_permittivity_in_PBEsol": null}, "ground_state": {"method": "r²SCAN+U", "program": "dft", "energy_above_hull_meV_per_atom": 6, "magnetic_order": "antiferromagnetic"}, "notes_on_the_results": {"notes": ["By the unsettled areas, the line of largest area, at 1041 cm⁻¹ and of symmetry Ag, has an efficiency of 44.6 × 10⁻⁹ per cm and steradian, and 8% of the area of all the lines. Together, they have 578 × 10⁻⁹ per cm and steradian.", "The line at 440 cm⁻¹ is 95% as strong as the strongest, so a small error could make them change places.", "In the vibration at 1041 cm⁻¹, with the largest move of an atom taken as 0.1 Å, the first-order changes of length include −0.07 to +0.13 Å for P–O (1.50 to 1.64 Å long, and changing most at 1.53), −0.06 to −0.01 Å for Ni–O (2.03 to 2.20 Å long, and changing most at 2.03) and −0.05 to −0.01 Å for Ca–O (2.31 to 2.64 Å long, and changing most at 2.31).", "For the three strongest lines by the unsettled areas, the sites with at least 15% of the kinetic energy are: O6 (32%) and O5 (19%) in the Ag line at 1041 cm⁻¹; O1 (20%) in the Ag line at 440 cm⁻¹; P2 (38%), O4 (35%) and O6 (15%) in the Ag line at 1086 cm⁻¹. An element's sites are numbered in the structure's order.", "With a least direct gap of only 1.26 eV in PBEsol, the Raman strengths are rough, and in our test a gap of 1.2 eV gave ZnO the wrong strongest line. They grow fast as a gap narrows, so any error in the gap shows in them, and a laser of 2.33 eV that is near the real gap, or above it, gives other strengths, by resonance.", "A separate calculation of its harmonic spectrum, by frozen waves, found no imaginary mode at its own wavevectors.", "The remaining notes are on the crystal's structure and ground state.", "The crystal's relaxation moved far from the starting structure."]}, "run_times": {"this_property": ["r²SCAN+U finite-difference Γ-point phonons with their ground state (44 atoms, 24 k-points, spin-polarised): 2.8 h on 16 vCPUs (AMD EPYC).", "PBEsol single point, 2 runs (44 atoms, spin-polarised): 32 s (24 k-points) and 44 s (90 k-points) on 16 vCPUs (Intel Xeon).", "PBEsol DFPT Raman tensors and χ⁽²⁾ with their ground state (44 atoms, 36 k-points, 4×4×4 k-mesh for the field's response in a reduced basis, spin-polarised): 84 min on 32 vCPUs (Intel Xeon).", "PBEsol single point with band energies, 2 runs (44 atoms, 90 k-points, spin-polarised): 74 s (bands at 107 k-points) and 1.7 min (bands at 46 k-points) on 16 vCPUs.", "Together these used 90 vCPU-hours."]}}